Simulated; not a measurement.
{"formula": "IrSbSe4", "space_group": "C2/m", "property": "lattice thermal conductivity", "of": {"temperature_K": 300}, "method": {"name": "the phonons' Boltzmann equation with three-phonon, four-phonon and isotope scattering, and wave-like tunnelling between branches, on forces from r²SCAN+rVV10", "program": "The DFT code, phono3py 4.13 and FourPhonon 1.3, with our own scripts for the force constants", "known_error": "In our test of r²SCAN+rVV10 near 300 K on 14 crystals of layers or chains, and none of molecules, it was typically a factor of 1.4 from the measured value, and mostly too high."}, "notes": ["The conductivity is a mean over directions, for the perfect lattice as it is at 0 K, whether or not that survives to this temperature.", "The force constants were fitted to the forces in 244 randomly displaced supercells, with Born charges found by perturbation theory with r²SCAN.", "Across weak bonds the value is the least sure: in three layered crystals, other random supercells moved it by 11 to 24%, and the ratio of the best direction to the worst by up to 37%.", "The strongest bonds set the cubic forces' share, which says little of a loosely held atom.", "The carriers' medians are weighted by the heat that each mode carries, and that of the free path needn't be the product of the other two. These medians follow whichever modes still carry the heat, so more scattering can raise them.", "The carriers' speed along a direction is only its part that way, and the figures that name no direction are of the mean.", "Branches are counted from the lowest at each wavevector.", "The phonons' mesh has 2,090 wavevectors, and a listed mode's share of the heat is that of all its equivalent wavevectors together. The modes nearest Γ also stand for the longer waves that the mesh misses, so their shares, and those of the lowest frequencies, depend on the mesh.", "The grains' walls are taken to scatter every phonon. The values by axis within one grain include tunnelling.", "The crystal is taken as perfectly ordered, and any mixing of its elements on one kind of site, as in a solid solution, would usually lower the conductivity, and greatly if their masses differ widely.", "An element's sites are numbered in the order in which the structure lists them.", "Wavevectors q are in the reciprocal axes of the conventional cell.", "The values leave out spin–orbit coupling.", "The remaining notes are on the crystal's structure and ground state.", "Without spin–orbit coupling, a narrow gap in r²SCAN+rVV10 of a compound of Sb, Te, Hg or Tl can be too wide as well as too narrow."], "structure": {"cell": {"a": 13.192, "b": 3.764, "c": 6.516, "beta": 117.69}, "sites": [["Ir", "2a", 0, 0, 0], ["Sb", "2d", 0, 0.5, 0.5], ["Se", "4i", 0.1271, 0, 0.8128], ["Se", "4i", 0.3846, 0, 0.742]], "relaxed_in": "r²SCAN+rVV10", "starting_structure": "a calculated one from the Alexandria database"}, "values": {"conductivity_W_per_m_K": 17, "conductivity_by_axis_W_per_m_K": {"a": 6.4, "b": 26, "c": 24}, "principal_conductivities_W_per_m_K": [1.5, 24, 26], "isotopically_pure_conductivity_W_per_m_K": 17, "conductivity_in_100_nm_grains_W_per_m_K": 9.2, "conductivity_by_axis_within_one_100_nm_grain_W_per_m_K": {"a": 3.2, "b": 14, "c": 12}, "frequency_below_which_heat_is_carried_in_100_nm_grains_cm-1": {"50%": 70, "90%": 127}, "percent_of_heat_by_the_lowest_three_branches_in_100_nm_grains": 63, "lattice_thermal_diffusivity_mm2_per_s": 10, "isochoric_heat_capacity_MJ_per_m3_K": 1.64, "heat_carriers": {"median_free_path_nm": 68, "median_speed_km_per_s": 2.4, "median_lifetime_ps": 25, "percent_of_heat_capacity_that_carries_half_the_heat": 3.9}, "heat_carriers_along_the_best_direction": {"median_speed_km_per_s": 2.1, "median_lifetime_ps": 24, "percent_of_heat_capacity_that_carries_half_the_heat": 2.8}, "heat_carriers_along_the_worst_direction": {"median_speed_km_per_s": 0.76, "median_lifetime_ps": 74, "percent_of_heat_capacity_that_carries_half_the_heat": 0.24}, "frequency_below_which_heat_is_carried_cm-1": {"50%": 59, "90%": 114}, "percent_of_heat_by_frequency_cm-1": {"0 to 20": 7, "20 to 40": 21, "40 to 60": 23, "60 to 80": 19, "80 to 100": 13, "100 to 120": 8, "120 to 140": 5, "over 140": 3}, "percent_of_heat_by_branch": {"1": 13, "2": 25, "3": 34, "4": 14, "5": 8, "6": 2, "7 to 18": 3}, "modes_that_carry_the_most_heat": [{"branch": 3, "at": "q = (0, 0, 1/11)", "equivalent_wavevectors": 2, "frequency_cm-1": 21, "speed_km_per_s": 4.5, "lifetime_ps": 270, "percent_of_heat": 1.8}, {"branch": 3, "at": "q = (1/5, 1/19, 0)", "equivalent_wavevectors": 4, "frequency_cm-1": 23, "speed_km_per_s": 4.1, "lifetime_ps": 110, "percent_of_heat": 1.1}, {"branch": 3, "at": "q = (0, 1/19, 0)", "equivalent_wavevectors": 2, "frequency_cm-1": 21, "speed_km_per_s": 4.5, "lifetime_ps": 160, "percent_of_heat": 1.0}, {"branch": 3, "at": "q = (1/5, 1/19, −1/11)", "equivalent_wavevectors": 4, "frequency_cm-1": 30, "speed_km_per_s": 4.4, "lifetime_ps": 90, "percent_of_heat": 1.0}, {"branch": 2, "at": "q = (1/5, 0, −1/11)", "equivalent_wavevectors": 2, "frequency_cm-1": 13, "speed_km_per_s": 2.6, "lifetime_ps": 360, "percent_of_heat": 0.9}, {"branch": 3, "at": "q = (1/5, 0, −1/11)", "equivalent_wavevectors": 2, "frequency_cm-1": 23, "speed_km_per_s": 4.4, "lifetime_ps": 120, "percent_of_heat": 0.9}, {"branch": 3, "at": "q = (0, 1/19, 1/11)", "equivalent_wavevectors": 4, "frequency_cm-1": 30, "speed_km_per_s": 4.4, "lifetime_ps": 69, "percent_of_heat": 0.8}, {"branch": 2, "at": "q = (0, 1/19, 1/11)", "equivalent_wavevectors": 4, "frequency_cm-1": 18, "speed_km_per_s": 2.8, "lifetime_ps": 170, "percent_of_heat": 0.7}], "heat_capacity_weighted_anharmonic_linewidth_percent_of_frequency": 0.48, "cubic_forces_at_classical_thermal_displacements_percent_of_harmonic": 14, "four_phonon_percent_of_heat_carrying_phonons_scattering": 5, "tunnelling_percent_of_conductivity": 0}, "ground_state": {"method": "r²SCAN+rVV10", "program": "dft", "energy_above_hull_meV_per_atom": 0, "magnetic_order": "none"}, "notes_on_the_results": {"notes": ["The direction of the lowest principal value lies 1° from the normal to b and c.", "The conductivity would be 6% higher without four-phonon scattering, and 11% lower in the relaxation-time approximation.", "Our own correction for the longest sound waves, which phono3py's mesh samples poorly, gives 5% of the conductivity.", "By the fitted force constants, the lowest optical mode at Γ is 83 cm⁻¹, with 48% of its kinetic energy on Se (25% on Se1 and 23% on Se2), 30% on Sb and 22% on Ir; and the lowest mode of the waves that double the cell, at the zone-boundary point q = (1, 0, 0), is 24 cm⁻¹, moving the atoms mostly along b, with 46% of its kinetic energy on Se (24% on Se2 and 22% on Se1), 32% on Ir and 22% on Sb. Under 40 cm⁻¹ the fit can be off by tens of cm⁻¹, and can hide a weak instability. A mode can be low because its atoms are heavy, so these shares needn't show which atom is held most loosely.", "A separate calculation of its harmonic spectrum, by frozen waves, found no imaginary mode at its own wavevectors."]}, "run_times": {"this_property": ["Drawing of randomly displaced supercells: 2 s on 4 vCPUs (AMD EPYC).", "r²SCAN+rVV10 single point, 122 runs: from 7 s (24 atoms, 15 k-points) to 30 s (30 atoms, 32 k-points) on 16 vCPUs, summing to 27 min.", "r²SCAN+rVV10 single point, 126 runs: from 14 s (18 atoms, 12 k-points) to 49 s (24 atoms, 12 k-points) on 4 vCPUs, summing to 51 min.", "r²SCAN DFPT permittivity and Born charges with their ground state (6 atoms, 160 k-points, 640-point k-mesh for the density and further k-points of its own for the field's response): 78 s on 16 vCPUs (AMD EPYC).", "phono3py and FourPhonon, phonon Boltzmann transport with three-phonon scattering and randomly sampled four-phonon processes, after a fit of force constants to given forces (6 atoms, 2,090 three-phonon q-points): 5.9 min on 16 vCPUs (AMD EPYC).", "Together these used 12 vCPU-hours."]}}